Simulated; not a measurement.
{"formula": "MoBi2S", "space_group": "C2/m", "property": "electric field gradients and quadrupole couplings", "method": {"name": "r²SCAN+rVV10", "program": "dft", "known_error": "In our tests on 74 crystals, 83 quadrupole couplings of various elements lay typically 10% from the measured ones, and within 25% four times in five, though small ones can be far off."}, "notes": ["The gradients are for atoms at rest. Vzz is the tensor's principal value of largest size. A coupling is the size of eQVzz/h, for the isotope's tabulated quadrupole moment Q (Stone, IAEA, INDC(NDS)-0833, 2021, and for Bi arXiv:2503.19488). A site's number counts its element's sites in the structure's order. The gradients are calculated with harder PAW data than usual, which can change the gradients at elements other than Bi by about a tenth.", "Spin–orbit coupling is left out, which can move the gradients at and beside Bi. In our tests it moved some heavy elements' by next to nothing, and Bi's in Bi₂Se₃ by over half."], "caution": "Some of these results are doubtful; see the notes after them.", "values": {"sites": {"Mo": {"Vzz_1e21_V_per_m2": -3.97, "asymmetry": 0.48, "isotope": "95Mo", "quadrupole_coupling_size_MHz": 2.11, "highest_NQR_line_MHz": 0.608}, "Bi1": {"Vzz_1e21_V_per_m2": 26.2, "asymmetry": 0.19, "Vzz_axis": "towards a neighbouring Bi", "isotope": "209Bi", "quadrupole_coupling_size_MHz": 267, "highest_NQR_line_MHz": 44.4}, "Bi2": {"Vzz_1e21_V_per_m2": -60.9, "asymmetry": 0.77, "Vzz_axis": "at 47° to its shortest bond (to Mo)", "isotope": "209Bi", "quadrupole_coupling_size_MHz": 621, "highest_NQR_line_MHz": 98.3}, "S": {"Vzz_1e21_V_per_m2": -3.36, "asymmetry": 0.04, "isotope": "33S", "quadrupole_coupling_size_MHz": 5.64, "highest_NQR_line_MHz": 2.82}}}, "structure": {"cell": {"a": 18.795, "b": 3.277, "c": 6.647, "beta": 96.09}, "sites": [["Mo", "4i", 0.2435, 0, 0.3351], ["Bi", "4i", 0.0132, 0, 0.7775], ["Bi", "4i", 0.1706, 0, 0.9168], ["S", "4i", 0.3414, 0, 0.5918]], "relaxed_in": "r²SCAN+rVV10", "starting_structure": "a calculated one from the Alexandria database"}, "ground_state": {"method": "r²SCAN+rVV10", "program": "dft", "energy_above_hull_meV_per_atom": 59, "magnetic_order": "none"}, "notes_on_the_results": {"notes": ["By Löwdin's projections, Bi1's p orbital along the axis of Vzz holds 0.93 electrons, and the two across it 1.05 each on average; Bi2's p orbital along the axis of Vzz holds 1.26 electrons, and the two across it 0.99 each on average. These counts move charge from anions to cations, so they compare only between sites with like neighbours, and to about 0.03 electron. In our tests such counts followed large changes of a gradient, but not always those of about 10%.", "At Mo and S, a coarser mesh of k-points may change the gradient by up to a quarter, or by 0.04 × 10²¹ V/m² where it is small."]}, "run_times": {"this_property": ["r²SCAN+rVV10 single point with electric field gradients, 2 runs (8 atoms, 800 eV cutoff): 56 s (2,240 k-points) and 61 s (1,080 k-points) on 16 vCPUs.", "r²SCAN+rVV10 single point (8 atoms, 450 k-points): 19 s on 16 vCPUs (Intel Xeon).", "Together these used 36 vCPU-minutes."]}}